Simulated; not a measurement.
{"formula": "Sc5Pd2", "space_group": "Cccm", "property": "plasma frequency and Fermi velocity", "method": {"name": "r²SCAN", "program": "The DFT code and BoltzTraP2 26.3.1", "known_error": "In our tests on 28 metals, its plasma frequencies missed the measured ones by 13% in the median and were mostly too high, most of all in the magnets Fe and FeSn, at 1.7 and 2.6 times the measured."}, "notes": ["BoltzTraP2 interpolated the bands from 323 irreducible k-points. The sums over the Fermi surface are at 300 K, without spin–orbit coupling. The plasma frequency is Drude's, unscreened. All electrons are taken to have one mean free path λ, which isn't calculated. Correlations that make electrons heavier are left out."], "structure": {"cell": {"a": 6.607, "b": 13.806, "c": 6.389}, "sites": [["Sc", "4a", 0, 0, 0.25], ["Sc", "8h", 0, 0.2265, 0.25], ["Sc", "8l", 0.1468, 0.41, 0], ["Pd", "8l", 0.2446, 0.6218, 0]], "relaxed_in": "r²SCAN", "starting_structure": "a calculated one from the Alexandria database"}, "values": {"plasma_frequency_eV": 2.2, "rms_fermi_velocity_1e5_m_per_s": 2.17, "resistivity_times_mean_free_path_1e-16_ohm_m2": 23.8, "lowest_plasma_frequency_eV": 1.85, "highest_plasma_frequency_eV": 2.4, "resistivity_times_mean_free_path_along_best_axis_1e-16_ohm_m2": 20.1, "resistivity_times_mean_free_path_along_worst_axis_1e-16_ohm_m2": 36.2}, "ground_state": {"method": "r²SCAN", "program": "dft", "energy_above_hull_meV_per_atom": 40, "magnetic_order": "none"}, "notes_on_the_results": {"notes": ["The plasma frequency is 2.40 eV along a, 2.32 along b and 1.85 along c, with a root mean square of 2.20. On their own k-mesh, these sums have 0.82 states per eV and atom at the Fermi level.", "The resistivity times λ is 20.1 × 10⁻¹⁶ Ω m² along b, 20.6 along a and 36.2 along c, with a harmonic mean of 23.8."]}, "run_times": {"this_property": ["r²SCAN single point with band energies, 5 runs (14 atoms, 144 k-points): from 13 s (bands at 58 k-points) to 27 s (bands at 320 k-points) on 16 vCPUs (AMD EPYC), summing to 1.8 min.", "BoltzTraP2, band interpolation and Boltzmann transport, 3 runs (14 atoms): from 2 s (9 bands, 323 irreducible k-points) to 3 s (9 bands, 125 irreducible k-points) on 4 vCPUs (AMD EPYC), summing to 8 s.", "Together these used 29 vCPU-minutes."]}}